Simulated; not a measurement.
{"formula": "Sr2BiScO6", "space_group": "P2_1/c", "property": "band gap", "method": {"name": "HSE06, without phonons or spin–orbit coupling, but for the values that name the coupling", "program": "dft", "known_error": "In our tests on 150 semiconductors to which it gave 1 to 4 eV, HSE06 missed the measured gap by 0.3 eV on average, and was up to about 1 eV too narrow in ionic ones."}, "notes": ["The change that spin–orbit coupling makes to the gap is from HSE06 made self-consistent with it.", "Coordinates of k are in the reciprocal axes of the conventional cell."], "values": {"band_gap_eV": 3.71, "gap_type": "indirect", "valence_top_at": "zone-boundary point k = (0.5, 0, 0)", "conduction_bottom_at": "Γ", "least_direct_gap_eV": 3.8, "least_direct_gap_at": "zone-boundary point k = (0.5, 0.5, −0.5)", "band_gap_with_spin_orbit_eV": 3.73, "least_direct_gap_with_spin_orbit_eV": 3.84}, "structure": {"cell": {"a": 5.784, "b": 5.827, "c": 10.031, "beta": 125.2}, "sites": [["Sr", "4e", 0.2572, 0.0334, 0.7501], ["Bi", "2a", 0, 0, 0], ["Sc", "2d", 0.5, 0, 0.5], ["O", "4e", 0.1758, 0.0187, 0.2499], ["O", "4e", 0.2512, 0.7135, 0.0391], ["O", "4e", 0.3257, 0.2134, 0.0391]], "relaxed_in": "r²SCAN", "starting_structure": "a calculated one from the Alexandria database"}, "ground_state": {"method": "r²SCAN", "program": "dft", "energy_above_hull_meV_per_atom": 0, "band_gap_eV": 2.66, "band_gap_with_spin_orbit_eV": 2.7, "magnetic_order": "none"}, "run_times": {"this_property": ["HSE06 single point with band energies, 2 runs (20 atoms): 41 s (18 k-points, bands at 3 k-points) and 1.8 min (36 k-points, bands at 5 k-points) on 16 vCPUs (AMD EPYC).", "HSE06+SOC single point with band energies (20 atoms, 18 k-points, bands at 3 k-points): 6.7 min on 32 vCPUs (AMD EPYC).", "Together these used 4.2 vCPU-hours."]}}